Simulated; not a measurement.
{"formula": "RaAl(BO3)F2", "space_group": "P6_3/m", "property": "refractive index and optical absorption", "method": {"name": "r²SCAN by independent particles, moved to HSE06's gap, without excitons, local fields, phonons or spin–orbit coupling", "program": "dft", "known_error": "In our tests on 54 crystals with direct gaps over 1.2 eV, it missed the refractive index measured below the gap by 3% on average, while Abbe numbers were about a quarter too high, and absorption near the edge was often only half the measured."}, "notes": ["The onsets share the error of HSE06's gap. In our tests on 19 crystals other than halides to which it gave over 6 eV, HSE06 missed the measured gap, mostly an edge of absorption, by 0.65 eV on average, and was usually too narrow.", "The remaining notes are on the crystal's structure and ground state.", "Nearly all the compounds of Ra from which the hull is built are copies of like elements' compounds, so a missing competing phase is likelier than usual.", "The gap in r²SCAN is typically 20 to 30% too narrow, by our tests."], "caution": "Some of these results are doubtful; see the notes after them.", "values": {"refractive_index_at_long_wavelengths": 1.62, "electronic_permittivity": 2.63, "refractive_index_at_589_nm": 1.63, "refractive_index_at_589_nm_by_polarisation": {"across c": 1.65, "along c": 1.61}, "birefringence_at_long_wavelengths": 0.033, "birefringence_at_589_nm": 0.034, "abbe_number": 86, "onset_of_direct_absorption_at_1_per_μm_eV": 8.44, "onset_above_band_gap_eV": 0.7, "onset_of_direct_absorption_at_10_per_μm_eV": 9.15, "direct_absorption_at_589_nm_per_μm": 0, "efficiency_of_an_ideal_solar_cell_0.5_μm_thick_by_direct_absorption_percent": 0.0}, "structure": {"cell": {"a": 4.945, "c": 9.662}, "sites": [["Ra", "2b", 0, 0, 0], ["Al", "2c", "1/3", "2/3", 0.25], ["B", "2d", "2/3", "1/3", 0.25], ["O", "6h", 0.3908, 0.054, 0.25], ["F", "4f", "1/3", "2/3", 0.059]], "relaxed_in": "r²SCAN", "starting_structure": "a guess, made by putting other elements into another crystal's structure, with its cell estimated from like compounds, by learned potentials and a fit to DFT's volumes"}, "ground_state": {"method": "r²SCAN", "program": "dft", "energy_above_hull_meV_per_atom": 0, "magnetic_order": "none"}, "notes_on_the_results": {"notes": ["Every transition is moved up by 1.04 eV, which makes the least direct gap 7.93 eV, as in HSE06. The band gap in HSE06 is 7.74 eV, and without phonons nothing is absorbed between the two.", "The transition across r²SCAN's least direct gap, at Γ, is forbidden or nearly so: its Kane energy 2|p|²/m is under 0.01 eV. The first transition at that point whose mean Kane energy is 1 eV or more lies 0.51 eV higher.", "Direct absorption that is under 1 per μm, but can still matter in a thick piece, begins at the least direct gap of 7.93 eV.", "The polarisations' onsets lie close together: their spread, from where one reaches 1 per μm to where all do, is 0.03 eV.", "Up to 15 eV, the mean ε₂, smoothed by 0.1 eV, has peaks of 3.4 at 11.2 eV, 3.1 at 11.9 eV and 2.4 at 13.6 eV.", "Spin–orbit coupling, which is left out, narrows the least direct gap by 0.07 eV, and may move the onsets by as much."]}, "run_times": {"this_property": ["HSE06 single point with band energies (16 atoms, 32 k-points, bands at 3 k-points): 33 s on 16 vCPUs (Intel Xeon).", "r²SCAN single point with independent-particle optics, 2 runs (16 atoms, 108 k-points): 30 s (1 k-point for the optics, 45 empty bands) and 16 min (62 empty bands, k·p interpolation between the k-points) on 4 vCPUs (Intel Xeon).", "Together these used 75 vCPU-minutes."]}}